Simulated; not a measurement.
{"formula": "Ti4Ta3", "space_group": "P2_1/m", "property": "Bader charges", "method": {"name": "r²SCAN, with Bader's analysis of the density", "program": "our DFT code", "known_error": "In our tests on over 100 crystals, our DFT code's and VASP's mean charges of an element differed by 0.01 e in the median, and by about 0.3 e at most, in perchlorates, where our DFT code's match a calculation with all the electrons."}, "notes": ["Sites are numbered by element in the order of the structure's list, and are given only where an element's atoms differ by 0.05 e or more.", "A Bader charge is not an oxidation state: in a salt it's usually smaller, and in an alloy it also counts how the atoms share the space.", "Our own script averages the atoms' charges, and gives any maximum of the density on a bond between two like atoms of a non-metal or metalloid to those atoms.", "Electrons between the atoms, as in an electride, count as an atom's unless the density has a maximum there.", "The values leave out spin–orbit coupling.", "The remaining notes are on the crystal's structure and ground state.", "r²SCAN can give a metal moments that are too large, or that the real one lacks, and can choose the wrong order."], "values": {"mean_charges_e": {"Ti": 0.67, "Ta": -0.89}, "charges_of_unlike_sites_e": {"Ti1": 0.6, "Ti2": 0.63, "Ti3": 0.64, "Ti4": 0.81, "Ta1": -0.47, "Ta2": -1.08, "Ta3": -1.13}, "mean_basin_volumes_Å3": {"Ti": 13.6, "Ta": 23.1}}, "structure": {"cell": {"a": 7.324, "b": 4.485, "c": 8.156, "beta": 112.67}, "sites": [["Ti", "2e", 0.0903, 0.25, 0.1005], ["Ti", "2e", 0.2432, 0.25, 0.8189], ["Ti", "2e", 0.6615, 0.25, 0.9593], ["Ti", "2e", 0.9456, 0.25, 0.3831], ["Ta", "2e", 0.3639, 0.25, 0.5317], ["Ta", "2e", 0.517, 0.25, 0.2488], ["Ta", "2e", 0.8054, 0.25, 0.6751]], "relaxed_in": "r²SCAN", "starting_structure": "a calculated one from the Open Quantum Materials Database"}, "ground_state": {"method": "r²SCAN", "program": "our DFT code", "energy_above_hull_meV_per_atom": 79, "magnetic_order": "antiferromagnetic"}, "run_times": {"this_property": ["Our DFT code, r²SCAN single point with Bader charges (28 atoms, 192 k-points, spin-polarised): 3.2 min on 16 vCPUs (AMD EPYC)."]}}